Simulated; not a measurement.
{"title": "On bare MnO(100), SiCl₄ converts the oxide: one Mn atom leaves with Cl ligands, and the rest of the reagent stays", "sort": "conversion", "process": "A model of a step in thermal atomic layer etching. Materials and reagents are varied systematically, so this pair needn't be a known or workable etch.", "surface": "bare MnO(100). The reacting atom is one of the top Mn atoms, chosen for its low coordination. It starts with 5 O as neighbours.", "notation": "Each energy is that of its equation's right side less the left, so it's negative where energy is released. What isn't in square brackets is a gas.", "series": [{"series": "On oxides, SiCl₄ converts the oxide: a metal atom leaves with Cl ligands, and the rest of the reagent stays", "what_changes": "the surface", "here": "bare MnO(100)"}, {"series": "On the (100) face of a rock-salt oxide, SiCl₄ converts the oxide: a metal atom leaves with Cl ligands, and the rest of the reagent stays", "what_changes": "the compound", "here": "MnO"}, {"series": "On bare MnO(100), a reagent converts the oxide: one Mn atom leaves with Cl ligands, and the rest of the reagent stays", "what_changes": "the reagent", "here": "SiCl₄"}, {"series": "On bare MnO(100), MCl₄ converts the oxide: one Mn atom leaves with Cl ligands, and the rest of the reagent stays", "what_changes": "the central atom M", "here": "Si"}], "method": {"slab": "The slab was cut from the crystal, at r²SCAN+rVV10's lattice, as a stoichiometric and nonpolar one whose ending the learned potential PET-MAD chose. Both its sides were relaxed in r²SCAN+rVV10 before its lowest atoms were held. Its ions start in high spin, in an antiferromagnetic order. The searches for lower electronic states keep that order, and no Hubbard U is used. For this record DFT relaxed all but the 28 held atoms of the slab's 112 (Mn₅₆O₅₆), in a periodic cell of 11.26 by 12.70 Å at 109° (1.35 nm²) that is 27.5 Å high.", "dft": "Plane-wave PAW DFT in our DFT code, with a cutoff of 570 eV (around which the plane waves fade out), a 2×2 mesh of k-points shifted from Γ by 0.5 and 0.5 of a step, Gaussian smearing of 0.02 eV and a dipole correction. Each gas is one molecule in a box, at the same cutoff. Structures were converged on r²SCAN+rVV10's own forces, to 0.03 eV/Å unless a doubt says otherwise, by our optimiser, in which a learned potential only chooses the next point. Each energy is then a single point with a search for lower electronic states, magnetic ones included. The values in HSE06-D3(BJ), rev-vdW-DF2, RPBE and ωB97M-V are such single points on r²SCAN+rVV10's structures, and not those methods' own minima or saddles. RPBE has no dispersion term, so can put a state that dispersion binds, as it does a large adsorbed molecule, far too high.", "search": "Each changed surface was searched with the potential PET-MAD-S 1.6, learned from r²SCAN without spin, with D3(BJ) added, in 432 relaxations from random starts, short hot dynamics, ligands placed anew and hops of anions. That potential was shown Mg in place of Mn. The lowest forms were then annealed and ranked again by a second learned potential, for further starts. Only forms in which every ligand is whole and bonded to some metal atom or the new centre, and no other metal atom has moved by over 1.6 Å, were counted. Those counts include a deeper search, from new starts and with more moves of anions, for the surface with 1 Si in place of its Mn atom, and 2 Cl adsorbed. Molecules' shapes and spins were searched with the learned potential OrbMol-v2. DFT relaxed the lowest one or few of each, and its own lowest is given. A lower form may exist."}, "known_errors": ["This sort of step hasn't been checked against measurements on surfaces.", "A search with twice the effort and another seed led DFT to a form of one of the changed surfaces over 0.1 eV lower in 11 of 46 repeated cases (by up to 1.33 eV). Those repeats were made without any deeper search. On halides, slabs with 1.5 to 2.1 times the atoms changed 12 cases' energies by 0.076 eV on average (2.1% of their mean size), and by at most 0.22. VASP, on the same structures and where it found the same total moments, changed 26 cases' energies by 0.035 eV on average (1.3% of their mean size), and by at most 0.18. A finer k-mesh changed 24 cases' energies by 0.007 eV on average (0.2% of their mean size), and by at most 0.08.", "With two or more ligands on the atom, one search alone can miss a far lower form. ", "Molecules and crystals passed our check of the changes between like cases, against measured or tabulated enthalpies, which include the vibrations that these energies lack. r²SCAN+rVV10's mean errors, with their shares of the enthalpies' mean size, were 0.17 eV (5%) for 19 sublimations of halides, 0.10 eV (9%) for 13 gaseous dimers and adducts, 0.31 eV (33%) for 9 gas reactions that each exchange two to four F for Cl (half of it from InF₃ alone) and 0.33 eV (35%) for 4 reactions that form gaseous acetylacetonates. In the first two groups its values mostly lie above the enthalpies. On r²SCAN+rVV10's structures the four shares were 4, 8, 50 and 52% in HSE06-D3(BJ); 11, 10, 39 and 46% in rev-vdW-DF2; 43, 42, 41 and 53% in RPBE; 4, 5, 35 and 24% in ωB97M-V.", "Energies are electronic ones, extrapolated to no smearing, with no zero-point, thermal or entropy terms and no spin–orbit coupling. They hold for this slab and coverage, and the slab's size wasn't varied for this case.", "These are differences between minima. No barrier was calculated, nor any decomposition of the ligands, and each gas is the one written molecule, though some would condense or form larger ones.", "A conversion counts from the free reagent and the bare surface, so it includes the binding of all that stays. The merely adsorbed reagent may lie far lower, so a negative value doesn't show that the oxide is etched."], "values": [{"quantity": "energy of the conversion", "definition": "[the starting surface] + SiCl₄ → [the surface with 1 Si in place of its Mn atom, and 2 Cl adsorbed] + MnCl₂", "eV": {"r²SCAN+rVV10": -1.89, "HSE06-D3(BJ)": -2.17, "rev-vdW-DF2": -2.06, "RPBE": -1.8, "ωB97M-V": -1.56}, "agreement": "The 4 methods with dispersion agree on the sign, and span 0.61 eV, or 32% of r²SCAN+rVV10's value. RPBE, without dispersion, has the same sign as r²SCAN+rVV10."}], "notes": ["HSE06-D3(BJ)'s values are less sure, since the program warned of the starting surface and the surface with 1 Si in place of its Mn atom, and 2 Cl adsorbed (dispersion reference change).", "D3's coefficients for Mn switch near these structures, by a step of about 0.30 eV for each such atom, so HSE06-D3(BJ)'s values, and any that build on them, are less sure."], "states": {"about": "All of these are r²SCAN+rVV10's, unless a key names another method. An atom's number is its place in the cell, and a bonded neighbour is any atom within about 1.3 times the sum of the covalent radii. Atoms' moments are Hirshfeld's. A slab's gap and edges are those of the whole thin slab at its k-points, surface states and underside included, so they aren't the material's own. Those points omit Γ, so they can overstate even the slab's gap, and serve only to compare states. Where a molecule has no bound empty level, its LUMO is a state of its box. The dipole is the whole cell's, and is positive where its positive end is on top. Numbers differ from state to state. Positions are those of the reacting atom, its ligands and their bonded neighbours, or of the atoms around a vacancy, with the vacuum along +z.", "each": [{"state": "the starting surface", "formula": "Mn₅₆O₅₆", "bonded_neighbours_Å": {"Mn49": "O70 2.17, O92 2.19, O91 2.19, O96 2.21, O93 2.21"}, "bonds_that_tie_it_to_the_surface_Å": {"Mn49": [2.17, 2.19, 2.19, 2.21, 2.21]}, "bader_charges_e": {"Mn49": 1.43}, "moments_muB": {"cell": 0.0, "Mn49": 4.49, "sizes on the other Mn": "4.37 to 4.49"}, "gap_eV": {"r²SCAN+rVV10": 1.72, "HSE06-D3(BJ)": 2.97}, "band_edges_from_the_vacuum_eV": {"r²SCAN+rVV10": {"highest_filled": -3.93, "lowest_empty": -2.21}, "HSE06-D3(BJ)": {"highest_filled": -4.72, "lowest_empty": -1.75}}, "dipole_e_Å": 0.01, "positions_Å": "Mn49 -0.58 6.64 12.54; O70 -0.63 6.71 10.37; O91 1.57 6.23 12.56; O92 -1.07 4.51 12.56; O93 -2.75 7.09 12.56; O96 -0.12 8.81 12.56"}, {"state": "SiCl₄", "formula": "SiCl₄", "bonded_neighbours_Å": {"Si1": "Cl3 2.02, Cl2 2.02, Cl5 2.02, Cl4 2.02"}, "bader_charges_e": {"Si1": 3.03, "Cl5": -0.76}}, {"state": "the surface with 1 Si in place of its Mn atom, and 2 Cl adsorbed", "formula": "Mn₅₅SiO₅₆Cl₂", "other_starts_relaxed_by_dft_lie_higher_by_eV": [0.0, 0.03, 0.04, 0.14], "bonded_neighbours_Å": {"Si112": "O92 1.62, O90 1.64, O91 1.65, O69 1.70"}, "bonds_that_tie_it_to_the_surface_Å": {"Si112": [1.62, 1.64, 1.65, 1.7]}, "ligands'_bonds_to_metal_atoms_Å": ["Cl: Cl113–Mn45 2.52, Cl113–Mn51 2.38", "Cl: Cl114–Mn45 2.52, Cl114–Mn47 2.41"], "bader_charges_e": {"Si112": 3.28, "Cl113": -0.72, "Cl114": -0.73, "sum over the ligands": -1.45}, "moments_muB": {"cell": -5.0, "Si112": -0.03, "sizes on the other Mn": "4.34 to 4.55"}, "gap_eV": {"r²SCAN+rVV10": 1.58, "HSE06-D3(BJ)": 2.82}, "band_edges_from_the_vacuum_eV": {"r²SCAN+rVV10": {"highest_filled": -4.88, "lowest_empty": -3.3}, "HSE06-D3(BJ)": {"highest_filled": -5.79, "lowest_empty": -2.97}}, "dipole_e_Å": -0.85, "positions_Å": "Mn45 -3.37 4.74 13.24; Mn47 -1.52 2.31 12.81; Mn51 -5.12 7.66 12.80; O69 -0.59 6.67 10.47; O90 0.90 6.37 12.59; O91 -1.12 4.77 12.33; O92 -1.92 7.28 12.58; Si112 -0.68 6.35 12.14; Cl113 -4.07 6.67 14.69; Cl114 -2.03 3.40 14.90"}, {"state": "MnCl₂", "formula": "MnCl₂", "bonded_neighbours_Å": {"Mn1": "Cl2 2.16, Cl3 2.16"}, "bader_charges_e": {"Mn1": 1.31, "Cl2": -0.66, "Cl3": -0.66}, "moments_muB": {"molecule": 5.0, "Mn1": 4.75, "Cl2": 0.13, "Cl3": 0.13}, "homo_lumo_gap_eV": {"r²SCAN+rVV10": 3.68, "HSE06-D3(BJ)": 4.8}, "positions_Å": "Mn1 8.01 8.00 8.00; Cl2 8.11 9.69 9.35; Cl3 7.89 6.31 6.65"}]}, "run_times": ["r²SCAN+rVV10 relaxation in our DFT code, with the learned potential PET-MAD choosing the steps, 7 runs (112 to 114 atoms): 823 to 5,133 s each on 16 vCPUs (AMD EPYC, Intel Xeon).", "r²SCAN+rVV10 single point in our DFT code, with a search for lower electronic states, 6 runs (112 to 114 atoms): 532 to 1,299 s each on 16 vCPUs (AMD EPYC, Intel Xeon, Intel Xeon 6975P-C).", "search for low forms with the learned potential PET-MAD and D3(BJ), 4 runs (113 to 114 atoms): 1,185 to 2,798 s each on 16 vCPUs (AMD EPYC, Intel Xeon).", "search for low forms with the learned potential PET-MAD and D3(BJ) (112 atoms): 2,077 s on 32 vCPUs (AMD EPYC).", "rev-vdW-DF2 single point in our DFT code, with a search for lower electronic states, 2 runs (112 to 114 atoms): 159 to 488 s each on 16 vCPUs (AMD EPYC).", "RPBE single point in our DFT code, with a search for lower electronic states, 2 runs (112 to 114 atoms): 167 to 438 s each on 16 vCPUs (AMD EPYC).", "HSE06-D3(BJ) single point in our DFT code, with a search for lower electronic states (112 atoms): 60 s on one H200.", "ωB97M-V single point in our DFT code, with a search for lower electronic states, 2 runs (112 to 114 atoms): 181 to 184 s each on one H100.", "search for a molecule's low forms with the learned potential OrbMol-v2, 2 runs (3 to 5 atoms): 13 to 31 s each on 8 vCPUs (AMD EPYC).", "r²SCAN+rVV10 relaxation of a molecule in our DFT code, with the learned potential OrbMol-v2 choosing the steps, 2 runs (3 to 5 atoms): 17 to 59 s each on 16 vCPUs (AMD EPYC).", "r²SCAN+rVV10 single point of a molecule in our DFT code, with a search for lower electronic states, 2 runs (3 to 5 atoms): 31 to 61 s each on 8 vCPUs (AMD EPYC).", "rev-vdW-DF2 single point of a molecule in our DFT code, with a search for lower electronic states, 2 runs (3 to 5 atoms): 20 to 35 s each on 8 vCPUs (AMD EPYC).", "RPBE single point of a molecule in our DFT code, with a search for lower electronic states, 2 runs (3 to 5 atoms): 10 to 20 s each on 8 vCPUs (AMD EPYC).", "HSE06-D3(BJ) single point of a molecule in our DFT code, with a search for lower electronic states (5 atoms): 25 s on 8 vCPUs (AMD EPYC).", "ωB97M-V single point of a molecule in our DFT code, with a search for lower electronic states (5 atoms): 87 s on 8 vCPUs (AMD EPYC).", "anneals by molecular dynamics, and relaxations with a learned potential, and not DFT (114 atoms): 70 s on one shared H100.", "HSE06-D3(BJ) single point in our DFT code, with a search for lower electronic states (114 atoms): 66 s on one H100.", "HSE06-D3(BJ) single point of a molecule in our DFT code, with a search for lower electronic states (3 atoms): 15 s on one H200.", "ωB97M-V single point of a molecule in our DFT code, with a search for lower electronic states (3 atoms): 23 s on one H200."]}